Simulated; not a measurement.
{"material": "amorphous Zr₀.₉Hf₀.₁O₂ on Si", "family": "amorphous insulators on silicon, germanium and other cubic channels", "design": {"channel": "Si", "host": "Zr", "guest": "Hf", "share": 0.1, "nitrogen": 0}, "what": "one periodic stack of amorphous Zr₀.₉Hf₀.₁O₂ and Si(001), with two interfaces", "formula": "Hf4Zr33O90Si88", "method": "A stack is periodic, with two abrupt interfaces on Si(001), and has no native oxide, interlayer, hydrogen or fixed charge. The insulator has just enough extra anions to take the electrons of the faces' cut bonds. The insulator was melted and quenched between the faces by the learned potential PET-MAD, with every mass set to 25 u, under restraints that keep the channel whole, its back bonds free of anions, the anions apart and the film unpolarised. Then r²SCAN relaxed it for up to about eight steps at one k-point, with the channel's inner planes held, and lined up the two sides by the potentials at their atoms. The insulator's edges are medians over 6 cells of the glass alone, which PET-MAD quenched and r²SCAN relaxed. They are from PBE0 with 1/ε∞ of exact exchange, in one snapshot of PET-MAD's zero-point and 300 K vibrations. The channel's edges are HSE06's at r²SCAN's lattice, with the valence edge raised as spin–orbit coupling raises r²SCAN's. The code is our DFT code, but for the channel's lattice and spin–orbit shift and the glass's ε∞, which are VASP's.", "check_against_measurements": {"summary": "This method failed its check, against internal photoemission from one group on 12 channels and photoemission from seven groups on silicon. Between channels, a change in the insulator's conduction edge over the channel's valence edge was 0.68 eV off (root mean square), where 0.5 was allowed and predicting no change gives 0.70. A change of insulator was 0.69 eV off for electrons, against 0.64, and 0.87 for holes, against 0.92. Without silica, both were about twice as far off as predicting no change. Against internal photoemission, the conduction edges of insulators other than silica lay 0.5 eV too low on silicon, on average, and 0.5 eV too high on germanium. Barriers for holes were 0.7 eV too high on average, and Al₂O₃'s and HfO₂'s on silicon 0.9 to 2.3 eV too high. Nine of the alloy channels weren't compared, SiGe among them. The channel's gap, which the barrier for electrons subtracts, is unchecked, as are the density, the permittivity and the bonds.", "properties": {}}, "caveats": ["The potential feels no long-range field, and it sets where the ions near the interface end up, and so the interface's dipole. Melting eight pairs again in r²SCAN moved their mean barriers by up to 0.7 eV, and the standard errors leave that out.", "A stack has a gap if r²SCAN gives it over 0.3 eV at its one k-point. The others are averaged in, and the mean is unsound if they are the majority.", "By our own rule, a cell is partly crystallised if its cations' strongest Bragg peak is over half a perfect crystal's. Glassy ones have 0.15 to 0.4 of it, and some lie between.", "The hybrid's gaps of these glasses can miss those of real films by about 2 eV either way. Silica's is 9.9 eV against a measured 8.9 (Afanas'ev and Stesmans, 2000)."], "why_null": "On silicon, melts by this potential put the conduction edges of Al₂O₃, AlN and ZrO₂ 0.9 to 1.7 eV below those from internal photoemission, so such melts' barriers are left null where the cations are mostly Al or mostly Zr.", "against_photoemission": "This very pair wasn't compared. In the check's ZrO₂ on Si, the insulator's conduction edge over the channel's valence edge is 0.57 eV below the median of 3 series of measurements (whose values span 1.0 eV), and the barrier for holes is 0.30 eV above the median of 3 series of measurements (whose values span 0.6 eV). This design may miss by another amount.", "this_stack": {"electron_barrier_ev": null, "hole_barrier_ev": null, "r2scan_gap_at_one_k_point_ev": 0.869}, "mean_of_all_stacks": {"electron_barrier_ev": null, "hole_barrier_ev": null, "percent_with_a_gap": 100.0}, "partly_crystallised": false, "strongest_bragg_peak_of_the_cations": 0.262, "mean_atom_of_the_channel_faces": {"bonds_to_insulator_anions": 2.0, "bonds_to_insulator_cations": 0.0, "bonds_along_the_face": 0.0, "share_with_under_four_bonds": 0.0}, "largest_force_left_ev_angstrom": 0.098, "quench_ps": 14.1, "structure_from_learned_potential": {"lattice_angstrom": [[10.88, 0.0, 0.0], [0.0, 10.88, 0.0], [0.0, 0.0, 30.003]], "sites_fractional": [["Si", 0.024, 0.0255, 0.4504], ["Si", 0.2191, 0.2426, 0.4622], ["Si", 0.9724, 0.4813, 0.4545], ["Si", 0.27, 0.7631, 0.4598], ["Si", 0.4673, 0.9784, 0.4543], ["Si", 0.771, 0.2705, 0.4568], ["Si", 0.5285, 0.5194, 0.4565], ["Si", 0.723, 0.7378, 0.4567], ["Si", 0.1206, 0.3782, 0.4106], ["Si", 0.3668, 0.133, 0.4129], ["Si", 0.1293, 0.871, 0.4105], ["Si", 0.3765, 0.6225, 0.4125], ["Si", 0.6288, 0.3753, 0.41], ["Si", 0.8739, 0.1286, 0.4087], ["Si", 0.6168, 0.8758, 0.4095], ["Si", 0.868, 0.629, 0.4107], ["Si", 0.0006, 0.2513, 0.363], ["Si", 0.2502, 0.002, 0.3643], ["Si", 0.9993, 0.7497, 0.3648], ["Si", 0.2504, 0.5004, 0.3652], ["Si", 0.4986, 0.25, 0.3655], ["Si", 0.7478, 0.9997, 0.3645], ["Si", 0.4971, 0.7476, 0.3635], ["Si", 0.7501, 0.501, 0.3632], ["Si", 0.125, 0.125, 0.3173], ["Si", 0.375, 0.375, 0.3173], ["Si", 0.125, 0.625, 0.3173], ["Si", 0.375, 0.875, 0.3173], ["Si", 0.625, 0.125, 0.3173], ["Si", 0.875, 0.375, 0.3173], ["Si", 0.625, 0.625, 0.3173], ["Si", 0.875, 0.875, 0.3173], ["Si", 0.0, 0.0, 0.272], ["Si", 0.25, 0.25, 0.272], ["Si", 0.0, 0.5, 0.272], ["Si", 0.25, 0.75, 0.272], ["Si", 0.5, 0.0, 0.272], ["Si", 0.75, 0.25, 0.272], ["Si", 0.5, 0.5, 0.272], ["Si", 0.75, 0.75, 0.272], ["Si", 0.125, 0.375, 0.2266], ["Si", 0.375, 0.125, 0.2266], ["Si", 0.125, 0.875, 0.2266], ["Si", 0.375, 0.625, 0.2266], ["Si", 0.625, 0.375, 0.2266], ["Si", 0.875, 0.125, 0.2266], ["Si", 0.625, 0.875, 0.2266], ["Si", 0.875, 0.625, 0.2266], ["Si", 0.0, 0.25, 0.1813], ["Si", 0.25, 0.0, 0.1813], ["Si", 0.0, 0.75, 0.1813], ["Si", 0.25, 0.5, 0.1813], ["Si", 0.5, 0.25, 0.1813], ["Si", 0.75, 0.0, 0.1813], ["Si", 0.5, 0.75, 0.1813], ["Si", 0.75, 0.5, 0.1813], ["Si", 0.125, 0.125, 0.136], ["Si", 0.375, 0.375, 0.136], ["Si", 0.125, 0.625, 0.136], ["Si", 0.375, 0.875, 0.136], ["Si", 0.625, 0.125, 0.136], ["Si", 0.875, 0.375, 0.136], ["Si", 0.625, 0.625, 0.136], ["Si", 0.875, 0.875, 0.136], ["Si", 0.9998, 0.0054, 0.0907], ["Si", 0.2458, 0.2535, 0.0889], ["Si", 0.0068, 0.4974, 0.0895], ["Si", 0.2488, 0.7489, 0.0914], ["Si", 0.5046, 0.9989, 0.0893], ["Si", 0.7479, 0.25, 0.0888], ["Si", 0.5021, 0.4988, 0.09], ["Si", 0.749, 0.7483, 0.0907], ["Si", 0.128, 0.3792, 0.0381], ["Si", 0.378, 0.1306, 0.0467], ["Si", 0.1293, 0.8813, 0.0479], ["Si", 0.3719, 0.6217, 0.0465], ["Si", 0.6247, 0.3763, 0.042], ["Si", 0.8766, 0.1273, 0.0429], ["Si", 0.6273, 0.868, 0.0424], ["Si", 0.8807, 0.6262, 0.0477], ["Si", 0.9753, 0.274, 0.9949], ["Si", 0.2769, 0.9833, 0.0036], ["Si", 0.9892, 0.772, 0.0048], ["Si", 0.28, 0.4886, 0.9929], ["Si", 0.4767, 0.2688, 0.9977], ["Si", 0.7784, 0.9729, 0.9999], ["Si", 0.4721, 0.7614, 0.0004], ["Si", 0.7747, 0.4888, 0.0013], ["O", 0.1724, 0.5345, 0.6914], ["O", 0.0452, 0.5143, 0.7942], ["O", 0.3804, 0.8784, 0.9913], ["O", 0.5187, 0.0415, 0.4993], ["O", 0.3731, 0.1319, 0.7489], ["O", 0.8568, 0.1134, 0.762], ["Zr", 0.2556, 0.766, 0.8085], ["O", 0.0725, 0.7519, 0.841], ["O", 0.7323, 0.5631, 0.9574], ["Zr", 0.7745, 0.4659, 0.7279], ["Zr", 0.2586, 0.1502, 0.8034], ["O", 0.6133, 0.3089, 0.5849], ["Zr", 0.9803, 0.9734, 0.7349], ["O", 0.9188, 0.6815, 0.5599], ["O", 0.6195, 0.7101, 0.8765], ["O", 0.7334, 0.7717, 0.6435], ["Zr", 0.7314, 0.9976, 0.6435], ["O", 0.0687, 0.9733, 0.8884], ["O", 0.2241, 0.7039, 0.5069], ["O", 0.8348, 0.358, 0.7832], ["Zr", 0.9109, 0.4367, 0.8398], ["O", 0.9706, 0.5277, 0.8951], ["O", 0.7393, 0.4313, 0.8684], ["Zr", 0.5992, 0.0766, 0.911], ["O", 0.9314, 0.3472, 0.6055], ["O", 0.5929, 0.045, 0.5968], ["O", 0.6725, 0.3393, 0.6938], ["O", 0.2614, 0.779, 0.893], ["O", 0.0382, 0.1336, 0.7026], ["Zr", 0.5788, 0.3753, 0.837], ["O", 0.2554, 0.5578, 0.9447], ["O", 0.8258, 0.4946, 0.6602], ["O", 0.0594, 0.7147, 0.9625], ["O", 0.3704, 0.9183, 0.605], ["O", 0.874, 0.7702, 0.8985], ["Zr", 0.4358, 0.757, 0.6362], ["O", 0.4306, 0.4167, 0.7266], ["O", 0.1101, 0.7772, 0.7519], ["O", 0.8363, 0.6109, 0.8258], ["O", 0.7889, 0.1618, 0.6459], ["O", 0.7117, 0.2172, 0.5025], ["Zr", 0.4079, 0.6255, 0.8971], ["O", 0.9699, 0.9778, 0.4972], ["Zr", 0.9062, 0.8683, 0.5422], ["Zr", 0.1798, 0.928, 0.619], ["O", 0.2156, 0.1197, 0.6166], ["O", 0.0934, 0.0763, 0.782], ["O", 0.773, 0.8047, 0.5012], ["Zr", 0.2482, 0.3011, 0.5805], ["O", 0.4901, 0.4577, 0.5048], ["Zr", 0.4267, 0.0869, 0.6287], ["O", 0.5546, 0.0876, 0.6862], ["Zr", 0.0255, 0.4431, 0.6501], ["O", 0.8128, 0.9301, 0.704], ["Zr", 0.965, 0.686, 0.7883], ["Zr", 0.4836, 0.6083, 0.7499], ["O", 0.5445, 0.8501, 0.6839], ["Zr", 0.1163, 0.7116, 0.6868], ["O", 0.1822, 0.2887, 0.7534], ["Zr", 0.4509, 0.9574, 0.7314], ["O", 0.7291, 0.0198, 0.9517], ["O", 0.3028, 0.5844, 0.774], ["Zr", 0.7671, 0.6204, 0.8958], ["O", 0.3084, 0.0046, 0.6829], ["Hf", 0.5251, 0.2538, 0.7214], ["O", 0.2296, 0.1427, 0.871], ["Zr", 0.9141, 0.9073, 0.8592], ["O", 0.2343, 0.2912, 0.5142], ["Zr", 0.8187, 0.6368, 0.6143], ["Zr", 0.9883, 0.2518, 0.7598], ["Zr", 0.108, 0.6503, 0.9037], ["O", 0.6258, 0.6284, 0.4717], ["Zr", 0.2752, 0.9642, 0.8939], ["O", 0.4695, 0.9613, 0.8863], ["O", 0.0895, 0.843, 0.5711], ["O", 0.3703, 0.8718, 0.4709], ["O", 0.6151, 0.752, 0.7718], ["O", 0.9534, 0.3771, 0.7108], ["O", 0.4075, 0.193, 0.5715], ["O", 0.6365, 0.1965, 0.8627], ["O", 0.7054, 0.5171, 0.5868], ["O", 0.8707, 0.3794, 0.9866], ["O", 0.2374, 0.0314, 0.9547], ["Hf", 0.3301, 0.449, 0.6719], ["O", 0.4133, 0.6166, 0.6811], ["O", 0.4224, 0.7164, 0.8344], ["O", 0.1791, 0.3272, 0.6527], ["O", 0.5214, 0.1915, 0.9539], ["O", 0.064, 0.8967, 0.6743], ["O", 0.4851, 0.6931, 0.9527], ["O", 0.8997, 0.8723, 0.7914], ["O", 0.8709, 0.6563, 0.729], ["O", 0.4906, 0.6579, 0.5872], ["O", 0.3795, 0.3772, 0.9829], ["O", 0.0502, 0.2967, 0.8332], ["Zr", 0.7176, 0.1031, 0.808], ["O", 0.837, 0.957, 0.5917], ["Zr", 0.2176, 0.173, 0.6938], ["O", 0.7097, 0.9521, 0.855], ["Zr", 0.5679, 0.8385, 0.8315], ["O", 0.6039, 0.238, 0.7812], ["O", 0.3765, 0.8009, 0.7529], ["O", 0.3879, 0.2508, 0.6687], ["O", 0.3799, 0.4271, 0.6053], ["O", 0.1244, 0.1278, 0.4665], ["Zr", 0.1016, 0.6291, 0.5493], ["Hf", 0.2251, 0.4468, 0.805], ["Hf", 0.5799, 0.1577, 0.5434], ["O", 0.4833, 0.4699, 0.8807], ["O", 0.1478, 0.4796, 0.5853], ["O", 0.0348, 0.5391, 0.4987], ["O", 0.5765, 0.9891, 0.7833], ["O", 0.6425, 0.5946, 0.7079], ["O", 0.2441, 0.7548, 0.6421], ["O", 0.8863, 0.873, 0.9892], ["Zr", 0.5307, 0.4848, 0.5684], ["O", 0.3495, 0.3163, 0.8189], ["O", 0.2883, 0.9497, 0.8201], ["O", 0.0016, 0.6355, 0.6411], ["O", 0.2339, 0.5579, 0.8587], ["Zr", 0.0436, 0.1594, 0.8848], ["Zr", 0.7595, 0.334, 0.6266], ["Zr", 0.7174, 0.7651, 0.7139], ["O", 0.8854, 0.1044, 0.855], ["O", 0.874, 0.3749, 0.4705], ["O", 0.597, 0.4919, 0.7857], ["O", 0.0131, 0.2252, 0.9451]]}, "structure_after_r2scan": {"lattice_angstrom": [[10.88, 0.0, 0.0], [0.0, 10.88, 0.0], [0.0, 0.0, 30.003]], "sites_fractional": [["Si", 0.0205, 0.0273, 0.4527], ["Si", 0.2235, 0.2375, 0.4591], ["Si", 0.9771, 0.4765, 0.4514], ["Si", 0.2726, 0.7648, 0.4564], ["Si", 0.4716, 0.976, 0.4518], ["Si", 0.7739, 0.2707, 0.4536], ["Si", 0.5321, 0.5213, 0.4537], ["Si", 0.7287, 0.7351, 0.4535], ["Si", 0.1246, 0.3743, 0.4089], ["Si", 0.3704, 0.1309, 0.4119], ["Si", 0.1252, 0.8725, 0.4118], ["Si", 0.3778, 0.6226, 0.411], ["Si", 0.6299, 0.3752, 0.4086], ["Si", 0.8756, 0.1268, 0.408], ["Si", 0.6207, 0.8745, 0.4083], ["Si", 0.8728, 0.6266, 0.4094], ["Si", 0.001, 0.25, 0.3621], ["Si", 0.2485, 0.0013, 0.3644], ["Si", 0.0006, 0.7506, 0.3642], ["Si", 0.2513, 0.5001, 0.3641], ["Si", 0.4993, 0.25, 0.3644], ["Si", 0.749, 0.9996, 0.3635], ["Si", 0.4986, 0.7478, 0.3626], ["Si", 0.7513, 0.5014, 0.3623], ["Si", 0.125, 0.125, 0.3173], ["Si", 0.375, 0.375, 0.3173], ["Si", 0.125, 0.625, 0.3173], ["Si", 0.375, 0.875, 0.3173], ["Si", 0.625, 0.125, 0.3173], ["Si", 0.875, 0.375, 0.3173], ["Si", 0.625, 0.625, 0.3173], ["Si", 0.875, 0.875, 0.3173], ["Si", 0.0, 0.0, 0.272], ["Si", 0.25, 0.25, 0.272], ["Si", 0.0, 0.5, 0.272], ["Si", 0.25, 0.75, 0.272], ["Si", 0.5, 0.0, 0.272], ["Si", 0.75, 0.25, 0.272], ["Si", 0.5, 0.5, 0.272], ["Si", 0.75, 0.75, 0.272], ["Si", 0.125, 0.375, 0.2266], ["Si", 0.375, 0.125, 0.2266], ["Si", 0.125, 0.875, 0.2266], ["Si", 0.375, 0.625, 0.2266], ["Si", 0.625, 0.375, 0.2266], ["Si", 0.875, 0.125, 0.2266], ["Si", 0.625, 0.875, 0.2266], ["Si", 0.875, 0.625, 0.2266], ["Si", 0.0, 0.25, 0.1813], ["Si", 0.25, 0.0, 0.1813], ["Si", 0.0, 0.75, 0.1813], ["Si", 0.25, 0.5, 0.1813], ["Si", 0.5, 0.25, 0.1813], ["Si", 0.75, 0.0, 0.1813], ["Si", 0.5, 0.75, 0.1813], ["Si", 0.75, 0.5, 0.1813], ["Si", 0.125, 0.125, 0.136], ["Si", 0.375, 0.375, 0.136], ["Si", 0.125, 0.625, 0.136], ["Si", 0.375, 0.875, 0.136], ["Si", 0.625, 0.125, 0.136], ["Si", 0.875, 0.375, 0.136], ["Si", 0.625, 0.625, 0.136], ["Si", 0.875, 0.875, 0.136], ["Si", 0.0001, 0.004, 0.0902], ["Si", 0.2456, 0.2527, 0.089], ["Si", 0.0049, 0.4975, 0.0897], ["Si", 0.2489, 0.7484, 0.0912], ["Si", 0.5037, 0.9986, 0.0892], ["Si", 0.7482, 0.2496, 0.0884], ["Si", 0.5025, 0.4987, 0.0897], ["Si", 0.7476, 0.749, 0.0905], ["Si", 0.1245, 0.3766, 0.0385], ["Si", 0.3755, 0.1279, 0.046], ["Si", 0.127, 0.8776, 0.0466], ["Si", 0.3719, 0.6215, 0.0459], ["Si", 0.6239, 0.3756, 0.041], ["Si", 0.8763, 0.1257, 0.042], ["Si", 0.6254, 0.8685, 0.0414], ["Si", 0.8764, 0.6238, 0.0476], ["Si", 0.9736, 0.2726, 0.9941], ["Si", 0.2738, 0.981, 0.0028], ["Si", 0.984, 0.7675, 0.0049], ["Si", 0.2761, 0.4846, 0.9952], ["Si", 0.4741, 0.2674, 0.9979], ["Si", 0.7786, 0.9712, 0.9994], ["Si", 0.4704, 0.7621, 0.9993], ["Si", 0.7741, 0.4869, 1.0], ["O", 0.1875, 0.535, 0.6847], ["O", 0.0437, 0.5085, 0.7903], ["O", 0.3781, 0.8784, 0.988], ["O", 0.5262, 0.0361, 0.4972], ["O", 0.3818, 0.1294, 0.7474], ["O", 0.8607, 0.1025, 0.758], ["Zr", 0.2589, 0.7659, 0.8065], ["O", 0.0846, 0.74, 0.8344], ["O", 0.7354, 0.5618, 0.9549], ["Zr", 0.8014, 0.4583, 0.7208], ["Zr", 0.2615, 0.1431, 0.8019], ["O", 0.6275, 0.3062, 0.5812], ["Zr", 0.9873, 0.9614, 0.7323], ["O", 0.9298, 0.6737, 0.5544], ["O", 0.6449, 0.7203, 0.8704], ["O", 0.6885, 0.7186, 0.6471], ["Zr", 0.7343, 0.9927, 0.6444], ["O", 0.0595, 0.9728, 0.885], ["O", 0.2282, 0.7031, 0.5034], ["O", 0.8434, 0.3471, 0.776], ["Zr", 0.9043, 0.4262, 0.8347], ["O", 0.963, 0.5165, 0.8901], ["O", 0.7333, 0.4248, 0.864], ["Zr", 0.5977, 0.075, 0.9114], ["O", 0.9481, 0.3379, 0.6015], ["O", 0.6066, 0.0398, 0.5942], ["O", 0.6881, 0.3318, 0.6879], ["O", 0.247, 0.777, 0.8951], ["O", 0.0516, 0.1201, 0.7008], ["Zr", 0.5497, 0.3687, 0.8418], ["O", 0.2489, 0.5548, 0.9469], ["O", 0.841, 0.4926, 0.6542], ["O", 0.0491, 0.7025, 0.9625], ["O", 0.39, 0.9133, 0.6035], ["O", 0.899, 0.7507, 0.8913], ["Zr", 0.4627, 0.7507, 0.6337], ["O", 0.4399, 0.4135, 0.7234], ["O", 0.0975, 0.7867, 0.7465], ["O", 0.8317, 0.5972, 0.8189], ["O", 0.8064, 0.148, 0.6365], ["O", 0.7165, 0.2146, 0.4994], ["Zr", 0.3863, 0.6178, 0.902], ["O", 0.9609, 0.993, 0.5009], ["Zr", 0.912, 0.8603, 0.541], ["Zr", 0.1966, 0.9216, 0.6153], ["O", 0.2313, 0.1143, 0.613], ["O", 0.0972, 0.0692, 0.7808], ["O", 0.7853, 0.8024, 0.4973], ["Zr", 0.2608, 0.294, 0.5769], ["O", 0.4956, 0.4568, 0.5021], ["Zr", 0.4397, 0.0821, 0.6268], ["O", 0.5711, 0.0878, 0.6836], ["Zr", 0.0407, 0.4422, 0.6439], ["O", 0.8213, 0.9069, 0.7], ["Zr", 0.9647, 0.6819, 0.7861], ["Zr", 0.4769, 0.6013, 0.7517], ["O", 0.5537, 0.8592, 0.6835], ["Zr", 0.1265, 0.7123, 0.6831], ["O", 0.1895, 0.2784, 0.7514], ["Zr", 0.4565, 0.9529, 0.7313], ["O", 0.7318, 0.0189, 0.9503], ["O", 0.2929, 0.5827, 0.7746], ["Zr", 0.7695, 0.6054, 0.8925], ["O", 0.322, 0.0056, 0.6804], ["Hf", 0.5389, 0.2534, 0.7178], ["O", 0.2281, 0.1362, 0.8694], ["Zr", 0.9005, 0.9102, 0.8586], ["O", 0.2465, 0.2871, 0.5112], ["Zr", 0.8247, 0.6468, 0.6107], ["Zr", 0.9965, 0.2394, 0.7556], ["Zr", 0.0875, 0.6548, 0.9014], ["O", 0.6301, 0.6285, 0.4702], ["Zr", 0.2737, 0.96, 0.8945], ["O", 0.4677, 0.9576, 0.8868], ["O", 0.0975, 0.8437, 0.5681], ["O", 0.3726, 0.8723, 0.4688], ["O", 0.5979, 0.7583, 0.7687], ["O", 0.9725, 0.3641, 0.7042], ["O", 0.4206, 0.1887, 0.5691], ["O", 0.6231, 0.1919, 0.861], ["O", 0.7242, 0.5167, 0.5823], ["O", 0.8698, 0.3783, 0.9839], ["O", 0.231, 0.0299, 0.9536], ["Hf", 0.3448, 0.4471, 0.6671], ["O", 0.4331, 0.6114, 0.6777], ["O", 0.4174, 0.7189, 0.8384], ["O", 0.193, 0.3224, 0.6495], ["O", 0.5189, 0.1911, 0.9531], ["O", 0.0753, 0.8937, 0.6683], ["O", 0.4846, 0.6963, 0.9503], ["O", 0.8975, 0.8673, 0.7926], ["O", 0.8781, 0.6491, 0.725], ["O", 0.5007, 0.6531, 0.582], ["O", 0.3752, 0.3742, 0.9826], ["O", 0.0575, 0.2958, 0.8298], ["Zr", 0.7182, 0.1103, 0.806], ["O", 0.8225, 0.8784, 0.5987], ["Zr", 0.2296, 0.1713, 0.6915], ["O", 0.7089, 0.9592, 0.8553], ["Zr", 0.5639, 0.8403, 0.8329], ["O", 0.6119, 0.2474, 0.7785], ["O", 0.3652, 0.8004, 0.7491], ["O", 0.4013, 0.248, 0.6662], ["O", 0.3938, 0.4222, 0.6011], ["O", 0.1268, 0.1256, 0.4667], ["Zr", 0.1106, 0.6216, 0.5449], ["Hf", 0.2179, 0.4432, 0.8077], ["Hf", 0.5889, 0.1512, 0.5406], ["O", 0.4792, 0.4685, 0.8896], ["O", 0.1579, 0.474, 0.583], ["O", 0.047, 0.5274, 0.4956], ["O", 0.5805, 0.993, 0.7831], ["O", 0.6527, 0.5702, 0.7209], ["O", 0.2633, 0.7546, 0.6414], ["O", 0.8838, 0.869, 0.9865], ["Zr", 0.5462, 0.4827, 0.5642], ["O", 0.3507, 0.313, 0.8204], ["O", 0.2958, 0.9487, 0.8189], ["O", 0.0104, 0.6379, 0.6372], ["O", 0.2247, 0.5466, 0.8612], ["Zr", 0.0436, 0.1597, 0.8835], ["Zr", 0.7756, 0.3296, 0.6211], ["Zr", 0.7119, 0.7491, 0.7137], ["O", 0.8829, 0.1149, 0.852], ["O", 0.8757, 0.3748, 0.4685], ["O", 0.545, 0.502, 0.799], ["O", 0.0131, 0.2237, 0.9439]]}, "definitions": "The barrier for holes is the channel's valence edge less the insulator's, and that for electrons is the insulator's conduction edge less the channel's. By our own rule, the glass's valence edge passes over one filled level for every 20 anions, which in oxides usually puts it 0.2 to 0.7 eV under the highest, and with nitrogen can put it further. Its conduction edge passes over up to as many empty levels that are spread over fewer than ten atoms.", "run_times": ["r²SCAN and HSE06 on the channel's crystal in our DFT code (8 atoms): 26 s on 16 vCPUs (Intel Xeon).", "melt, quench and vibrations of the glass with PET-MAD, 6 runs (99 atoms): 2,124 to 2,845 s each on 4 vCPUs (AMD EPYC).", "r²SCAN relaxation of the glass in our DFT code, 6 runs (99 atoms): 138 to 307 s each on 16 vCPUs (AMD EPYC).", "levels of the glass in our DFT code, once with HSE06 and twice with dielectric-dependent PBE0, 6 runs (99 atoms): 221 to 571 s each on 16 vCPUs (AMD EPYC, Intel Xeon).", "melt and quench of the insulator on the channel with PET-MAD, 10 runs (215 atoms): 540 to 1,748 s each on 16 vCPUs (AMD EPYC, Intel Xeon).", "r²SCAN relaxation of the stack in our DFT code, 10 runs (215 atoms): 128 to 600 s each on 16 vCPUs (AMD EPYC, Intel Xeon)."]}